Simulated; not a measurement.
{"formula": "Ba2YInTe5", "space_group": "Cmc2_1", "property": "relaxed structure and ground state", "method": {"name": "rVV10", "program": "VASP 6.6.1", "in_general": "The crystal is relaxed with density functional theory in VASP, a plane-wave PAW code, using rVV10, a nonlocal van der Waals functional, with spin. DFT starts from a learned potential's guess (PET-MAD or PET-OMat) where that lies near the starting structure, and from the starting structure too where the guess goes far. A few collinear magnetic orders are tried wherever a moment survives, and the relaxation keeps the starting symmetry unless such an order lowers it. All this is at 0 K, for perfectly ordered crystals, without zero-point energy, spin–orbit coupling or a Hubbard U. VASP gives the energies, forces and stresses, and our own optimiser moves the atoms and the cell, with the stress corrected for the finite cutoff.", "caveats": ["Spin–orbit coupling, which is left out, may narrow or close this gap. In our tests on 257 tellurides, pooled over methods from PBE and r²SCAN to hybrids and G₀W₀, it took 0.2 eV off the gap in the median, and up to 0.6."]}, "values": {"volume_Å3_per_atom": 37.37, "density_g_per_cm3": 5.51, "formation_energy_eV_per_atom": -1.312, "band_gap_eV": 0.53, "least_direct_gap_eV": 0.53, "magnetic_order": "none"}, "structure": {"cell": {"a": 4.597, "b": 20.428, "c": 14.324}, "sites": [["Ba", "4a", 0, 0.1188, 0], ["Ba", "4a", 0, 0.1317, 0.3668], ["Y", "4a", 0, 0.2097, 0.6651], ["In", "4a", 0, 0.4465, 0.2479], ["Te", "4a", 0, 0.049, 0.6278], ["Te", "4a", 0, 0.2914, 0.0212], ["Te", "4a", 0, 0.31, 0.3184], ["Te", "4a", 0, 0.3572, 0.6813], ["Te", "4a", 0, 0.4943, 0.9232]], "relaxed_in": "rVV10", "starting_structure": "a measured one from the Crystallography Open Database", "before_relaxation": {"space_group": "Cmc2_1", "cell": {"a": 4.514, "b": 20.087, "c": 14.093}, "sites": [["Ba", "4a", 0, 0.119, 0], ["Ba", "4a", 0, 0.1306, 0.3666], ["Y", "4a", 0, 0.2092, 0.6642], ["In", "4a", 0, 0.4444, 0.2483], ["Te", "4a", 0, 0.0492, 0.6314], ["Te", "4a", 0, 0.292, 0.0205], ["Te", "4a", 0, 0.31, 0.3173], ["Te", "4a", 0, 0.3569, 0.6813], ["Te", "4a", 0, 0.4957, 0.9205]]}}, "measured": ["Measured at 153 K: a = 4.514 Å, b = 20.087 Å and c = 14.093 Å (Yin et al., Inorganic Chemistry, 2012; COD 4330894). The relaxed volume is 5.3% larger. In the measured cell, the relaxed fractional coordinates put every atom within 0.06 Å of its measured place."], "notes_on_the_results": {"notes": ["Relaxed Ba₂YInTe₅: space group Cmc2_1, 18 atoms in the primitive cell, 37.37 Å³ per atom, 5.51 g/cm³", "Neighbours: Ba1 and Ba2 have 8 Te at 3.50 to 4.10 Å. Y has 6 Te at 3.02 to 3.33 Å [YTe₆ octahedron, uneven bonds, angles 83 to 96°]. In has 4 Te (1 at 2.79, 2 at 2.87 and 1 at 2.97 Å) [InTe₄, with angles of 96, 104, 106 and 122°]. Te1 has 2 In at 2.87 Å (106° apart), 1 Y at 3.33 Å and 2 Ba at 3.89 and 4.10 Å. Te2 has 2 Y at 3.09 Å (96° apart) and 3 Ba (1 at 3.54 and 2 at 3.56 Å). Te3 has 1 In at 2.97 Å, 2 Y at 3.20 Å and 3 Ba (1 at 3.71 and 2 at 3.76 Å). Te4 has 1 Y at 3.02 Å and 4 Ba (2 at 3.50 and 2 at 3.52 Å). Te5 has 1 In at 2.79 Å and 4 Ba (2 at 3.54 and 2 at 3.60 Å).", "Formation energy: −1.312 eV per atom, from bcc Ba (space group Im-3m), hcp Y (space group P6_3/mmc), fcc In (space group Fm-3m, not its usual form) and trigonal Te (space group P3_121).", "Magnetism: no moments survive from a start with parallel spins.", "Band gap (rVV10): 0.53 eV, direct, at Γ. Spin–orbit coupling, which is left out, may narrow or close this gap. In our tests on 257 tellurides, pooled over methods from PBE and r²SCAN to hybrids and G₀W₀, it took 0.2 eV off the gap in the median, and up to 0.6."]}, "run_times": {"this_calculation": ["VASP, rVV10 single point, 2 runs (18 atoms): 2.8 min (10 k-points, spin-polarised, light settings) and 4.9 min (80 k-points) on 32 vCPUs (AMD EPYC).", "The learned potential PET-OMat, finite-difference Hessian to precondition DFT's relaxation, 2 runs (18 atoms): 11 to 14 s each on 4 vCPUs (AMD EPYC).", "VASP, rVV10 relaxation, 2 runs (18 atoms, 7 steps): 15 min (40 k-points) and 16 min (20 k-points) on 32 vCPUs (AMD EPYC).", "VASP, rVV10 single point with band energies (18 atoms, 40 k-points, bands at 82 k-points): 11 min on 32 vCPUs (AMD EPYC).", "Together these used 26 vCPU-hours."]}}